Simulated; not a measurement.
{"formula": "RhIBr2", "space_group": "C2/m", "property": "refractive index and optical absorption", "method": {"name": "r²SCAN+rVV10 by independent particles, moved to HSE06's gap, without excitons, local fields, phonons or spin–orbit coupling", "program": "dft", "known_error": "In our tests on 54 crystals with direct gaps over 1.2 eV, it missed the refractive index measured below the gap by 3% on average, while Abbe numbers were about a quarter too high, and absorption near the edge was often only half the measured."}, "notes": ["Local fields would lower the index and the absorption most for light polarised perpendicular to its layers. In our tests on four layered semiconductors, that index less the one within the layers was 0.2 to 0.6 too high, so a large birefringence may be half the real one, and a small one many times too small or of the wrong sign. If p, d or f levels of I form a band edge, spin–orbit coupling mixes them, which can brighten a weak or forbidden transition, though not one that parity forbids.", "The onsets share the error of HSE06's gap. In our tests on 13 compounds of Ru, Rh or Os without moments, to which it gave under 2.3 eV, HSE06's gap was always wider than the measured one, by 0.35 eV on average.", "Coordinates of k are in the reciprocal axes of the conventional cell.", "The remaining notes are on the crystal's structure and ground state.", "In our tests on compounds of Rh, Ir, Pd, Pt or Au with oxygen or a halogen, the gap in r²SCAN+rVV10 was typically 30 to 50% narrower than HSE06's, which may itself be too wide."], "values": {"refractive_index_at_long_wavelengths": 2.62, "electronic_permittivity": 6.86, "refractive_index_at_589_nm": 3.0, "refractive_index_at_589_nm_by_polarisation": {"at 7° from c": 2.78, "nearly perpendicular to the bc plane": 3.07, "along b": 3.14}, "birefringence_at_long_wavelengths": 0.262, "birefringence_at_589_nm": 0.357, "abbe_number": null, "onset_of_direct_absorption_at_1_per_μm_eV": 2.44, "onset_above_band_gap_eV": 0.34, "onset_of_direct_absorption_at_10_per_μm_eV": 2.6, "direct_absorption_at_589_nm_per_μm": 0, "efficiency_of_an_ideal_solar_cell_0.5_μm_thick_by_direct_absorption_percent": 12.2}, "structure": {"cell": {"a": 6.373, "b": 11.413, "c": 6.432, "beta": 106.52}, "sites": [["Rh", "4g", 0, 0.1693, 0], ["I", "4i", 0.2251, 0, 0.2416], ["Br", "8j", 0.2553, 0.1779, 0.7705]], "relaxed_in": "r²SCAN+rVV10", "starting_structure": "a calculated one from the Open Quantum Materials Database"}, "ground_state": {"method": "r²SCAN+rVV10", "program": "dft", "energy_above_hull_meV_per_atom": 0, "magnetic_order": "none"}, "notes_on_the_results": {"notes": ["Every transition is moved up by 0.96 eV, which makes the least direct gap 2.17 eV, as in HSE06. The band gap in HSE06 is 2.10 eV, and without phonons nothing is absorbed between the two.", "The transition across r²SCAN+rVV10's least direct gap, at the zone-boundary point k = (0, 1, 0), is forbidden or nearly so: its Kane energy 2|p|²/m is under 0.01 eV. The first transition at that point whose mean Kane energy is 1 eV or more lies 1.56 eV higher.", "The polarisations' onsets lie close together: their spread, from where one reaches 1 per μm to where all do, is 0.03 eV.", "Up to 9 eV, the mean ε₂, smoothed by 0.1 eV, has peaks of 9.6 at 4.0 eV and 3.0 at 6.4 eV.", "The mean index rises by 0.6779 from 656 to 486 nm, for an Abbe number of 3.0, which doesn't count, since the crystal absorbs at or near those wavelengths.", "Sunlight (AM1.5G) offers 12.5 mA/cm² above the band gap of 2.10 eV, of which a film 500 nm thick on a mirror, with no reflection at its front, absorbs 7.4 by direct transitions. With only the radiative loss of a perfect absorber with that gap, a film's efficiency would be 12.2%."]}, "run_times": {"this_property": ["HSE06 single point with band energies (8 atoms, 80 k-points, bands at 7 k-points): 26 s on 16 vCPUs (Intel Xeon).", "r²SCAN+rVV10 single point with independent-particle optics (8 atoms, 80 k-points, 99 bands, k·p interpolation between the k-points): 76 s on 4 vCPUs (Intel Xeon).", "r²SCAN+rVV10 single point with independent-particle optics (8 atoms, 80 k-points, 1 k-point for the optics, 23 empty bands): 29 s on 4 vCPUs (Intel Xeon).", "Together these used 14 vCPU-minutes."]}}